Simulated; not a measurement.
{"kind": "a ferroelectric domain wall in a random alloy", "material": "Hf₀.₉₂₉Si₀.₀₇₁O₂", "phase": "the polar orthorhombic phase (Pca2₁), with its long axis a, its polar and spacer layers of oxygen stacked along b, and its polar axis c. Its non-polar parent is taken as the cubic fluorite", "condition": "on its own relaxed lattice", "wall": "180° wall on (010), with the tetragonal pattern reversed and the polar layers in register, which is locally Pbca", "domains": "B is A under the operation (a,b,−c) about a cation's site of the cubic fluorite. The tetragonal pattern is the oxygen columns' alternating shift along a.", "route": "As the wall moves, the threefold oxygens pass through the cations' plane, into the next tetrahedron along c. A layer that is half switched shears towards the monoclinic phase, and isn't counted as a form of this wall.", "method": "Plane-wave PAW DFT at 0 K, with no applied field and no zero-point energy, in the DFT code, whose builds are named with the runs below. The main method is r²SCAN+rVV10, on whose forces the structures were relaxed. The periodic cell has 168 sites and two walls, and is 35 Å long. It holds one random arrangement (number 1), with the guests spread evenly over the planes, and its lattice is the single domain's, relaxed in the host's shape. The wall's energy is the mean of four walls, from two cells in which the domains have changed places, so that the alloy's local preference for either domain cancels. One wall was then put at four places, 5.0 Å apart, which climbing elastic bands join. The learned potential PET-MAD proposed starts and steps. It relaxed 6 shaken copies of each single domain, 11 of each place of the wall and several starting paths for each band, and DFT tried the lowest. A copy of a single domain in which a row had reversed wasn't counted, though in a rich alloy one can be lower. The values in r²SCAN, PBEsol, LDA and HSE06 are single points on the main method's structures, stretched as each one's lattice of the pure host is, which tend to agree better than separate relaxations would. In a rich alloy the pure host's stretch leaves the other methods under stress. The DFT code's energies are on a shifted 2×2×1 k-mesh, at a cutoff of 540 eV (510 in HSE06). Its search for lower electronic states was on for each of those points, which were closed shells, without spin.", "numerical_checks": "One arrangement in a small cell is only a sample. Along one series of AlScN the wall's energy strayed from a smooth trend by up to about 20%. Barriers hold only for the cell that is named, since in AlN eight lone defects' effects on one changed by 100% of their mean size, on average, in a cell of twice the area.", "series": ["The 180° wall on (010), with the tetragonal pattern reversed and the polar layers in register, which is locally Pbca, moving so that the threefold oxygens pass through the cations' plane, into the next tetrahedron along c, in HfO₂ alloyed with Si, in arrangement 1, changing the share of its Hf that is replaced", "The 180° wall on (010), with the tetragonal pattern reversed and the polar layers in register, which is locally Pbca, moving so that the threefold oxygens pass through the cations' plane, into the next tetrahedron along c, in HfO₂ with about 6% of its Hf replaced, in arrangement 1, changing the guests"], "lab_check": "No measured wall energy, barrier or binding energy was found for HfO₂ or ZrO₂, so these values are unchecked. Of the first twelve 180° walls calculated in Hf₀.₅Zr₀.₅O₂, the main method's lowest is the one that is locally Pbca, which is the one that has been imaged (PMC8814215). That is a weak test, since earlier calculations agree. A preprint's line scans find more La at two of HfO₂'s walls than in the domains (arXiv:2603.15041), and our mark, set beforehand, was that La paired with a vacancy binds by over 0.05 eV at more than half of the walls. It does so at four of the six that were calculated, one of them by only 0.07 eV, and the other two give no binding, since the vacancy hops. That too is weak, as it tests only a sign, and our rule for telling a hop was settled after those runs.", "doubts": ["Some of these results are doubtful; see the notes after them."], "wall_energy_mJ_per_m2": {"r²SCAN+rVV10": 13, "r²SCAN": 29, "PBEsol": 7, "LDA": -8, "HSE06": 35}, "agreement": "The methods disagree on the sign of the wall's energy, and span 123% of the largest value.", "frame": "The wall lies in the xy plane, with the domain A above it and B below, and a step moves it upwards, so that B grows. From the non-polar parent, A's cations are shifted against its anions towards +x, and B's towards −x, and at a 90° wall both towards +z as well. A row is a line of atoms along x.", "steps": [{"band": 2, "cations_beside_the_oxygens_that_move": {"Hf": 7, "Si": 1}, "barrier_upwards_and_downwards_eV": {"r²SCAN+rVV10": [1.016, 0.39], "r²SCAN": [1.119, 0.447], "PBEsol": [0.928, 0.354], "LDA": [0.844, 0.319], "HSE06": [1.203, 0.504]}}], "in_r²SCAN+rVV10": {"lattice_Å": {"a": 5.273, "b": 4.994, "c": 5.014}, "shift_between_the_domains_as_a_share_of_the_pure_host's": 1.179, "wall's_area_in_the_cell_Å2": 52.9, "pure_host's_wall_energy_mJ_per_m2": -39, "bonds_and_charges": {"about": "An ion's neighbours are the counter-ions within 1.27 times the mean of its three shortest bonds.", "in_a_single_domain": {"O": {"least_and_most_Bader_charge": [-1.56, -1.3]}, "Hf": {"ions_by_number_of_neighbours": {"6": 8, "7": 43, "8": 1}, "shortest_mean_longest_bond_Å": [1.969, 2.145, 2.533], "least_and_most_Bader_charge": [2.71, 2.77]}, "Si": {"ions_by_number_of_neighbours": {"4": 1, "5": 3}, "shortest_mean_longest_bond_Å": [1.66, 1.761, 1.902], "least_and_most_Bader_charge": [3.29, 3.31]}}, "within_2.9_Å_of_the_walls": {"O": {"least_and_most_Bader_charge": [-1.54, -1.34]}, "Hf": {"ions_by_number_of_neighbours": {"7": 16}, "shortest_mean_longest_bond_Å": [1.988, 2.145, 2.295], "least_and_most_Bader_charge": [2.72, 2.74]}}}, "about_the_shift_between_the_domains": "It's the oxygens' travel on this route, which grows as the polar distortion weakens."}, "gap_on_the_k-mesh,_which_misses_Γ,_in_a_single_domain_and_with_the_walls_eV": {"r²SCAN+rVV10": [5.0, 4.85], "HSE06": [6.16, 5.99]}, "structure_in_r²SCAN+rVV10": {"about": "The atoms within 2.9 Å of the plane where the domains were joined, in Å.", "cell": [[5.014, 5.273, 0.0], [-5.014, 5.273, 0.0], [0.147, 0.078, 34.867]], "atoms": ["O -0.829 1.881 -2.211", "O -3.251 5.977 -2.055", "O -0.796 4.595 -2.798", "O 1.731 3.460 -2.727", "O -0.767 7.241 -2.082", "O -3.298 0.733 -2.172", "O -5.718 4.585 -2.823", "O -3.276 3.364 -2.857", "Hf -0.094 0.179 -1.126", "Hf 2.424 2.473 -1.119", "Hf -0.070 5.456 -1.139", "Hf -2.606 2.451 -1.162", "O 1.158 1.401 0.248", "O -1.333 6.544 0.268", "O 1.138 3.907 -0.152", "O 3.616 4.025 -0.091", "O 1.180 6.666 0.232", "O -1.342 1.292 0.218", "O -3.892 3.898 -0.214", "O -1.372 4.008 -0.213", "Hf -0.107 2.849 1.180", "Hf -2.642 5.104 1.127", "Hf -0.131 8.099 1.175", "Hf 2.379 5.116 1.251", "O -2.135 6.075 2.880", "O 0.506 4.682 2.120", "O 3.007 3.297 2.410", "O 0.671 7.276 2.800", "O -1.842 0.756 2.851", "O -4.474 4.613 2.096", "O -1.898 3.424 2.172"]}, "notes_on_the_results": {"doubts": ["Even in a single domain, at least one of the 14 polar rows keeps under a sixth of the pure host's shift, so the domains are only partly polar.", "Band 1 has more humps than its images resolve, so a lower form or path may have been missed.", "Band 3 has more humps than its images resolve, so a lower form or path may have been missed."]}, "run_times": ["r²SCAN+rVV10 relaxation of the unit cell, with starts or steps proposed by the learned potential PET-MAD, and its Berry phases (12 atoms): 73 s on 8 vCPUs (AMD EPYC).", "r²SCAN+rVV10 relaxations and elastic bands of a clean wall in the DFT code, with starts or steps proposed by the learned potential PET-MAD (84 atoms): 2,595 s on 8 vCPUs (AMD EPYC).", "r²SCAN+rVV10 single points, with a search for lower electronic states, 2 runs (84 to 168 atoms): 558 to 2,509 s each on 8 vCPUs (AMD EPYC).", "r²SCAN+rVV10 relaxations of the alloy's two single domains, in the DFT code, with starts or steps proposed by the learned potential PET-MAD (168 atoms): 643 s on 8 vCPUs (AMD EPYC).", "r²SCAN+rVV10 relaxations of the alloy with the wall at one place, in the DFT code, with starts or steps proposed by the learned potential PET-MAD, 5 runs (168 atoms): 324 to 809 s each on 8 vCPUs (AMD EPYC).", "r²SCAN+rVV10 elastic bands of one step of the wall, in the DFT code, with starts or steps proposed by the learned potential PET-MAD, 3 runs (168 atoms): 2,373 to 4,265 s each on 8 vCPUs (AMD EPYC).", "r²SCAN relaxation of the unit cell, with starts or steps proposed by the learned potential PET-MAD, and its Berry phases (12 atoms): 61 s on 8 vCPUs (AMD EPYC).", "r²SCAN single points, with a search for lower electronic states (168 atoms): 2,307 s on 8 vCPUs (AMD EPYC).", "PBEsol relaxation of the unit cell, with starts or steps proposed by the learned potential PET-MAD, and its Berry phases (12 atoms): 63 s on 8 vCPUs (AMD EPYC).", "PBEsol single points, with a search for lower electronic states (168 atoms): 597 s on 8 vCPUs (AMD EPYC).", "LDA relaxation of the unit cell, with starts or steps proposed by the learned potential PET-MAD, and its Berry phases (12 atoms): 55 s on 8 vCPUs (AMD EPYC).", "LDA single points, with a search for lower electronic states (168 atoms): 766 s on 8 vCPUs (AMD EPYC).", "HSE06 relaxation of the unit cell, with starts or steps proposed by the learned potential PET-MAD (12 atoms): 63 s on 8 vCPUs (AMD EPYC).", "HSE06 single points, with a search for lower electronic states (168 atoms): 220 s on one H100."]}